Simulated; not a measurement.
{"formula": "Sr2CoOsO6", "space_group": "I4/m", "property": "surface energy and work function", "of": {"face": "(1 0 1)", "terminations": ["Co, with O at 1.02 Å beneath it as cut", "O, with SrO at 0.13 Å, O at 0.23 Å and Os at 1.24 Å beneath it as cut"]}, "method": {"name": "r²SCAN on a slab", "program": "dft", "known_error": "In our r²SCAN tests on four faces of Fe and Ni, work functions were 0.25 to 1.0 eV too low, and Fe's mean surface energy matched measurement; other magnets' are untested."}, "notes": ["The slab was started in the crystal's magnetic order, and no other was tried at the face.", "The surface stress is rough: in our test on one face of a metal, it went from 0.8 to 1.9 N/m with the mesh and the thickness.", "The moments are sizes, for each element's outermost atoms, however deep those lie. Each is within a sphere whose radius is about 0.4 of its atom's shortest bond, so a change in that bond at the face changes the value by that alone.", "The cut breaks 22.5 Sr–O (2.61 to 3.00 Å) and 11.2 Co–O (1.90 to 2.09 Å) bonds per nm², for the two new faces together.", "The slab's two sides differ, so its energy and stress are their means, and any pair of numbers is in the order of the terminations.", "The slab's atoms weren't shaken in DFT, so any distortion that orders the orbitals at the face may have been missed. In our tests with a U on six faces whose ions have a choice of orbitals, shaking lowered two surface energies, by 12 and 23%.", "The slab is bare and stoichiometric. A learned potential (PET-OMat) chose its cut and starting positions, from which r²SCAN relaxed it, with its middle held. A reconstruction may have been missed, and no other thickness was tried.", "The values leave out spin–orbit coupling.", "The remaining notes are on the crystal's structure and ground state.", "Without a U, r²SCAN can turn an insulating oxide or halide with moments into a metal.", "The magnetic orders were compared without spin–orbit coupling, which is strong on Os, and can change which is lowest.", "r²SCAN can give a metal moments that are too large, or that the real one lacks, and can choose the wrong order."], "caution": "Some of these results are doubtful; see the notes after them.", "values": {"mean_surface_energy_J_per_m2": 1.16, "work_function_eV": [3.68, 3.8], "mean_tensile_surface_stress_averaged_over_directions_N_per_m": -1.3, "outer_atoms_move_out_from_slab_middle_A": [{"Co": -0.48}, {"O": -0.09}], "moment_within_spheres_of_topmost_atoms_μB": [{"Co": 2.22, "Os": 1.17}, {"Co": 2.67, "Os": 0.4}], "their_moment_within_spheres_in_the_crystal_μB": [{"Co": 2.73, "Os": 1.0}, {"Co": 2.73, "Os": 1.0}]}, "structure": {"cell": {"a": 5.483, "c": 8.049}, "sites": [["Sr", "4d", 0, 0.5, 0.25], ["Co", "2a", 0, 0, 0], ["Os", "2b", 0, 0, 0.5], ["O", "4e", 0, 0, 0.2592], ["O", "8h", 0.2229, 0.2825, 0]], "relaxed_in": "r²SCAN", "starting_structure": "a calculated one from the Materials Project", "slab": {"atoms": 60, "thickness_A": 13.6, "surface_cell": {"a": 5.65, "b": 9.46, "gamma": 90.4}}}, "ground_state": {"method": "r²SCAN", "program": "dft", "energy_above_hull_meV_per_atom": 0, "magnetic_order": "antiferromagnetic"}, "notes_on_the_results": {"notes": ["The slab has a gap of 0.11 eV, at whose middle the Fermi level is taken.", "In r²SCAN+U (U = 2.3 eV on Co) the crystal is a metal. Here it's relaxed and cut without the U, which our slabs keep only for closed shells, or for magnets with a clear gap. The slab's d or f electrons may still have settled in other orbitals than the crystal's, which isn't checked directly.", "Another cut of this face gives 1.12 J/m².", "The remaining notes are on the crystal's structure and ground state.", "The pattern of the opposed spins is in doubt, since the order that was lowest in rougher runs seems to lack a change of structure by which the ground state gained.", "In its magnetic order, a distortion strains the crystal by up to 2.5% and shifts atoms by up to 0.03 Å, which is averaged out in the structure that is given."]}, "run_times": {"this_property": ["The learned potential PET-OMat, first guess at the structure, which DFT may not use (20 atoms): 10 s on 4 vCPUs (Intel Xeon).", "The learned potential PET-OMat, screening and relaxations of candidate slabs, 4 runs: from 63 s (at most 96 atoms, 1 face) to 7.7 min (at most 157 atoms, 6 faces) on 16 vCPUs (AMD EPYC), summing to 14 min.", "r²SCAN relaxation in a fixed cell, 4 runs (spin-polarised, cell with vacuum): from 2.5 min (60 atoms, 25 k-points, 6 steps) to 6.7 min (60 atoms, 28 k-points, 7 steps) on 16 vCPUs (AMD EPYC), summing to 18 min.", "r²SCAN single point, 7 runs (spin-polarised): from 59 s (20 atoms, 952 k-points) to 9.1 min (60 atoms, 60 k-points, cell with vacuum) on 16 vCPUs (AMD EPYC), summing to 28 min.", "r²SCAN single point with band energies, 3 runs (spin-polarised, cell with vacuum): from 4.5 min (80 atoms, 35 k-points, bands at 14 k-points) to 9.6 min (60 atoms, 60 k-points, bands at 22 k-points) on 16 vCPUs (AMD EPYC), summing to 23 min.", "Together these used 23 vCPU-hours.", "These runs were for 4 cuts of its faces together."]}}